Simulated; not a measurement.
{"title": "an adsorbed Ni atom taking F from the terrace, and leaving as NiF, on Ni(111) with 1 F on the cell's terrace", "sort": "a metal adatom's uptake of a ligand, and its desorption", "process": "chemical etching, by neutral molecules or atoms in a vacuum, with no ions, light or solvent", "equation": "*Ni + *F → NiF(g)", "notation": "A star marks an atom or group that is bound to the metal, and (g) one molecule in the gas. The adatom is written with every ligand that touches it, whether or not that also touches the terrace.", "surface": "Ni(111), with one Ni adatom as *Ni, and 1 further F on the terrace in each cell (1.2 per nm²). A learned potential relaxed 240 arrangements, and DFT 3 of the lowest that have just those ligands on the adatom, a further F near it and a whole terrace. The lowest that kept those ligands and the terrace in DFT is used, and another form may be lower.", "series": [{"series": "A metal's adatom takes a ligand from the terrace and desorbs (the element that it takes: F; the atoms of that element that it already has: 0; its other ligands, which are O atoms: 0; the atoms of that element on the cell's terrace: 1)", "what_changes": "the metal and its face", "here": "Ni on Ni(111)"}, {"series": "A metal's adatom takes a ligand from the terrace and desorbs (the metal and its face: Ni on Ni(111); the atoms of that element that it already has: 0; its other ligands, which are O atoms: 0; the atoms of that element on the cell's terrace: 1)", "what_changes": "the element that it takes", "here": "F"}, {"series": "A metal's adatom takes a ligand from the terrace and desorbs (the metal and its face: Ni on Ni(111); the element that it takes: F; its other ligands, which are O atoms: 0; the atoms of that element on the cell's terrace: 1)", "what_changes": "the atoms of that element that it already has", "here": 0}], "method": {"slab": "The slab was cut from the bulk crystal, with 4 atomic layers. The lowest 2 are held at the bulk's places. For this record DFT relaxed all but the 32 held atoms of the slab's 66 (Ni₆₅F), in a periodic cell of 9.80 by 9.80 Å at 120° (0.83 nm²) that is 20 Å high.", "dft": "Plane-wave PAW DFT, with a cutoff of 570 eV (around which the plane waves fade out), a 3×3 mesh of k-points shifted from Γ by 0.5 and 0.5 of a step, Gaussian smearing of 0.2 eV and a dipole correction. Each gas is one molecule in a box, at the same cutoff. Structures were converged on r²SCAN+rVV10's own forces, to 0.03 eV/Å unless a doubt says otherwise, by our optimiser, in which a learned potential only chooses the next point. Each energy is then a single point with a search for lower electronic states, magnetic ones included. That search keeps the metal's magnetic order.", "search": "Paths were searched with the potential PET-MAD (PET-MAD-S 1.6, learned from r²SCAN without spin), with D3(BJ) added. From 2 choices of reacting atoms it relaxed 101 poses with the bonds half made, tried to climb from 10 of them to saddles, and drove the bonds from 10 other starts, and found 14 paths, repeats included. The choices were of these sorts: with F pulled along the terrace; with F pulled off the terrace. 4 of the lowest paths were then tried in DFT. The record gives the lowest, preferring those without side reactions. Each saddle has a negative curvature in DFT, and was followed down on both sides. A lower path, or another reaction altogether, may exist. Beside those counts, a second search from 25 new starts, with another learned potential, offered DFT two further paths. The path leaves out a move of over 1 Å on the terrace. So a learned potential tried 211 hops, turns and uptakes, in search of a whole route, with any minima that the terrace's symmetry or an exchange of like atoms relates taken as one. DFT sized 2 routes, by a few steps of relaxation at new minima, and across the proposed modes of new saddles.", "zero_point_terms": "They are harmonic, from the vibrations of 8 atoms at and around the reacting bonds, with all the others held.", "warnings": "The optimiser's points go through the program's interface for dynamics, which can warn of a trajectory's energy whenever the search jumps to an unrelated structure. A real change of electronic state at a given structure shows against its single point, and is then listed as a doubt."}, "known_errors": ["This sort of step hasn't been checked against measurements. In a related check of 14 measured bonds of H, O, Cl and I atoms to metals, r²SCAN+rVV10 overbound by a mean 12% (28% in the four with a halogen), where RPBE erred by 5%.", "In 25 such steps whose site and path were searched again, from other seeds and harder, the barrier moved by a mean 0.09 eV (16%). It fell by 0.1 to 0.2 eV in four, and rose by 0.1 to 0.5 eV in six. ", "Energies are electronic ones, extrapolated to no smearing, with no zero-point, thermal or entropy terms and no spin–orbit coupling. They hold for this slab and coverage, and the slab's size wasn't varied for this case.", "The adatom stands for one that a step edge, an ion or earlier etching has supplied, and the cost of making it isn't included. Real metals often etch through a thicker reacted layer, or as dimers and trimers, which weren't calculated."], "doubts": ["The leaving molecule has an open shell, for which semilocal DFT without spin–orbit coupling is less sure. That bears only on the energies to the gas."], "reacting_bonds": {"mechanism_searched": "The adatom binds one more F, which may also stay bound to the terrace. The path ends at the adsorbed NiF, if that has a minimum, and the desorption is then given only as an energy.", "bonds_to_form": ["Ni65–F66"], "bonds_free_to_break_or_stay": ["Ni64–F66", "Ni59–F66", "Ni60–F66"]}, "outcome": "One saddle was found on the path. The step's largest rise is from the path's end to the products apart. The barrier counts from before a move of 2.8 Å to the path's start, whose own saddle wasn't located. At the path's end the new ligand is on 1 terrace atom.", "values": [{"quantity": "barrier", "definition": "The energy of the saddle less that of the surface before the step. The path itself starts 0.04 eV above the latter, and no saddle between those two was converged.", "eV": {"r²SCAN+rVV10": 0.23, "rev-vdW-DF2": 0.26, "RPBE": 0.26}, "agreement": "The slab's 2 methods with dispersion span 0.03 eV, or 13% of r²SCAN+rVV10's value.", "zero_point_term_to_add_eV": {"r²SCAN+rVV10": -0.02}}, {"quantity": "reverse barrier", "definition": "The energy of the saddle less that of the path's end.", "eV": {"r²SCAN+rVV10": 0.35, "rev-vdW-DF2": 0.43, "RPBE": 0.52}, "agreement": "The slab's 2 methods with dispersion span 0.08 eV, or 23% of r²SCAN+rVV10's value.", "zero_point_term_to_add_eV": {"r²SCAN+rVV10": -0.02}}, {"quantity": "largest rise", "definition": "Each method's own largest rise from one state to a later one, between the reactants and the products, among the states that it calculated. In r²SCAN+rVV10 it's from the path's end to the products apart.", "eV": {"r²SCAN+rVV10": 3.56, "rev-vdW-DF2": 3.16, "RPBE": 2.43}, "agreement": "The slab's 2 methods with dispersion span 0.40 eV, or 11% of r²SCAN+rVV10's value.", "zero_point_term_to_add_eV": {"r²SCAN+rVV10": -0.03}}, {"quantity": "reaction energy", "definition": "The energy of the products apart less that of the surface before the step. It's negative where the step releases energy. The surface after was relaxed from this path's end, and may not be in its lowest form.", "eV": {"r²SCAN+rVV10": 3.44, "rev-vdW-DF2": 3.0, "RPBE": 2.17}, "agreement": "The slab's 2 methods with dispersion agree on the sign, and span 0.44 eV, or 13% of r²SCAN+rVV10's value. RPBE, without dispersion, has the same sign as r²SCAN+rVV10.", "zero_point_term_to_add_eV": {"r²SCAN+rVV10": -0.04}}, {"quantity": "reaction energy before anything leaves", "definition": "The energy of the path's end less that of the surface before the step. The path's end may not be the adsorbed product's lowest form.", "eV": {"r²SCAN+rVV10": -0.12, "rev-vdW-DF2": -0.16, "RPBE": -0.26}, "zero_point_term_to_add_eV": {"r²SCAN+rVV10": 0.0}}, {"quantity": "desorption energy of what leaves", "definition": "The energy of the products apart less that of the path's end. It includes the surface's relaxation afterwards, and no barrier to it was searched for. The path's end may not be the adsorbed product's lowest form.", "eV": {"r²SCAN+rVV10": 3.56, "rev-vdW-DF2": 3.16, "RPBE": 2.43}, "agreement": "The slab's 2 methods with dispersion agree on the sign, and span 0.40 eV, or 11% of r²SCAN+rVV10's value. RPBE, without dispersion, has the same sign as r²SCAN+rVV10.", "zero_point_term_to_add_eV": {"r²SCAN+rVV10": -0.03}}], "rate_constants": {"about": "log₁₀ of rates in s⁻¹ over one saddle at one site, by harmonic transition-state theory. Each takes its method's energies, and r²SCAN+rVV10's quantum vibrations of the atoms that the zero-point terms cover, with those under 50 cm⁻¹ raised to that. The spread is that of the methods with dispersion. It isn't the whole error, since tunnelling, other paths, anharmonic motion and the other atoms' entropy are left out. None is given where a barrier is too low for the theory, or from a molecule that the method binds by under 3kT. They haven't been checked against measurements, and aren't rates of growth or etching.", "tables": [{"of": "From the surface before the step over the saddle. The products lie above this saddle, so the whole step can be far slower.", "rates": [{"celsius": 25, "log10_per_second": {"r²SCAN+rVV10": 9.1, "rev-vdW-DF2": 8.5, "RPBE": 8.7}, "spread_in_decades": 0.6}, {"celsius": 250, "log10_per_second": {"r²SCAN+rVV10": 10.7, "rev-vdW-DF2": 10.4, "RPBE": 10.5}, "spread_in_decades": 0.3}, {"celsius": 600, "log10_per_second": {"r²SCAN+rVV10": 11.6, "rev-vdW-DF2": 11.4, "RPBE": 11.5}, "spread_in_decades": 0.2}]}, {"of": "Backwards from the path's end over the saddle.", "rates": [{"celsius": 25, "log10_per_second": {"r²SCAN+rVV10": 6.8, "rev-vdW-DF2": 5.6, "RPBE": 4.0}, "spread_in_decades": 1.2}, {"celsius": 250, "log10_per_second": {"r²SCAN+rVV10": 9.3, "rev-vdW-DF2": 8.6, "RPBE": 7.7}, "spread_in_decades": 0.7}, {"celsius": 600, "log10_per_second": {"r²SCAN+rVV10": 10.7, "rev-vdW-DF2": 10.3, "RPBE": 9.7}, "spread_in_decades": 0.4}]}]}, "notes": ["A separate search found no form of the adsorbed product that lies more than 0.05 eV below the path's end in r²SCAN+rVV10."], "states": {"about": "All of these are r²SCAN+rVV10's, unless a key names another method. An atom's number is its place in the cell, and a bonded neighbour is any atom within about 1.3 times the sum of the covalent radii, which at a saddle can be a mere contact. Energies count from the surface before the step, with any arriving gas far away. An imaginary wavenumber is from DFT's curvature along a direction that the optimiser's model gave, so its size is a lower limit. Atoms' moments are Hirshfeld's. Where a molecule has no bound empty level, its LUMO is a state of its box. A d band's centre is taken from 10 eV below the Fermi level to 5 eV above. The dipole is the whole cell's, and is positive where its positive end is on top.", "in_order": [{"state": "the surface before the step", "is": "a minimum", "energy_eV": 0.0, "lengths_Å": {"Ni65–F66": 4.25, "Ni64–F66": 2.01, "Ni59–F66": 2.02, "Ni60–F66": 2.03}, "bonded_neighbours_Å": {"Ni59": "F66 2.02, 9 Ni at 2.41 to 2.54", "Ni60": "F66 2.03, 9 Ni at 2.41 to 2.54", "Ni64": "F66 2.01, 9 Ni at 2.42 to 2.54", "Ni65": "Ni49 2.28, Ni52 2.28, Ni53 2.29", "F66": "Ni64 2.01, Ni59 2.02, Ni60 2.03"}, "bader_charges_e": {"Ni59": 0.2, "Ni60": 0.2, "Ni64": 0.24, "Ni65": 0.14, "F66": -0.7}, "moments_muB": {"cell": 51.18, "Ni59": 0.86, "Ni60": 0.86, "Ni64": 0.89, "Ni65": 1.03, "F66": 0.08}, "work_function_eV": 4.67, "d_band_centres_from_the_fermi_level_eV": {"Ni59": -1.97, "Ni60": -1.96, "Ni64": -1.96, "Ni65": -1.56}, "cell's_moment_by_method_muB": {"r²SCAN+rVV10": 51.2, "rev-vdW-DF2": 42.3, "RPBE": 43.2}, "dipole_e_Å": 0.14}, {"state": "the path's start", "is": "a minimum", "energy_eV": 0.04, "lengths_Å": {"Ni65–F66": 3.8, "Ni64–F66": 2.02, "Ni59–F66": 2.03, "Ni60–F66": 2.02}, "other_bonds_since_the_reactants": "Ni51–Ni65 and Ni63–Ni65 formed, and Ni49–Ni65 and Ni53–Ni65 parted"}, {"state": "the saddle", "is": "a saddle", "energy_eV": 0.23, "lengths_Å": {"Ni65–F66": 2.43, "Ni64–F66": 2.06, "Ni59–F66": 2.05, "Ni60–F66": 2.27}, "angles_deg": {"Ni64–F66–Ni65": 64, "Ni59–F66–Ni65": 97, "Ni60–F66–Ni65": 134}, "imaginary_wavenumber_per_cm": 159, "bonded_neighbours_Å": {"Ni59": "F66 2.05, 9 Ni at 2.43 to 2.53", "Ni60": "9 Ni at 2.40 to 2.51", "Ni64": "F66 2.06, 10 Ni at 2.41 to 2.54", "Ni65": "Ni63 2.26, Ni52 2.29, Ni64 2.41", "F66": "Ni59 2.05, Ni64 2.06"}, "bader_charges_e": {"Ni59": 0.2, "Ni60": 0.13, "Ni64": 0.16, "Ni65": 0.27, "F66": -0.73}, "moments_muB": {"cell": 51.61, "Ni59": 0.87, "Ni60": 0.85, "Ni64": 0.88, "Ni65": 1.18, "F66": 0.09}, "work_function_eV": 4.64, "dipole_e_Å": 0.16, "other_bonds_since_the_reactants": "Ni63–Ni65 formed, and Ni49–Ni65 and Ni53–Ni65 parted"}, {"state": "the path's end", "is": "a minimum", "energy_eV": -0.12, "lengths_Å": {"Ni65–F66": 1.86, "Ni64–F66": 2.02, "Ni59–F66": 3.3, "Ni60–F66": 3.45}, "bonded_neighbours_Å": {"Ni59": "9 Ni at 2.43 to 2.48", "Ni60": "9 Ni at 2.43 to 2.47", "Ni64": "F66 2.02, 10 Ni at 2.46 to 2.66", "Ni65": "F66 1.86, Ni52 2.26, Ni63 2.27, Ni64 2.66", "F66": "Ni65 1.86, Ni64 2.02"}, "bader_charges_e": {"Ni59": 0.0, "Ni60": -0.01, "Ni64": 0.27, "Ni65": 0.48, "F66": -0.71}, "moments_muB": {"cell": 51.66, "Ni59": 0.83, "Ni60": 0.83, "Ni64": 0.91, "Ni65": 1.15, "F66": 0.07}, "work_function_eV": 4.94, "dipole_e_Å": 0.02, "other_bonds_since_the_reactants": "Ni63–Ni65 and Ni64–Ni65 formed, and Ni49–Ni65 and Ni53–Ni65 parted"}, {"state": "the surface after the step", "is": "a minimum", "bonded_neighbours_Å": {"Ni59": "9 Ni at 2.44 to 2.45", "Ni60": "9 Ni at 2.44 to 2.45", "Ni64": "9 Ni at 2.44 to 2.45"}, "bader_charges_e": {"Ni59": -0.03, "Ni60": -0.03, "Ni64": -0.03}, "moments_muB": {"cell": 50.64, "Ni59": 0.81, "Ni60": 0.81, "Ni64": 0.81}, "work_function_eV": 4.99, "cell's_moment_by_method_muB": {"r²SCAN+rVV10": 50.6, "rev-vdW-DF2": 41.1, "RPBE": 41.9}, "dipole_e_Å": 0.0}, {"state": "the leaving gas", "is": "a molecule of NiF", "lengths_Å": {"Ni65–F66": 1.72}, "bonded_neighbours_Å": {"Ni65": "F66 1.72", "F66": "Ni65 1.72"}, "bader_charges_e": {"Ni65": 0.65, "F66": -0.65}, "moments_muB": {"molecule": 1.0, "Ni65": 0.9}, "homo_lumo_gap_eV": {"r²SCAN+rVV10": 1.29}}]}, "structures": {"about": "Positions in Å of the reacting groups and the atoms that hold them, with the vacuum along +z. The minima and saddles are r²SCAN+rVV10's. The slab is periodic in its plane, so two bonded atoms may be printed a cell apart.", "the path's start": "Ni51 2.47 1.40 11.97; Ni52 1.25 3.55 11.98; Ni59 -2.45 1.37 12.03; Ni60 -3.71 3.56 12.03; Ni63 0.03 1.38 11.96; Ni64 -1.17 3.55 12.06; Ni65 1.25 2.11 13.76; F66 -2.47 2.83 13.44", "the saddle": "Ni51 2.44 1.42 12.02; Ni52 1.26 3.56 11.98; Ni59 -2.44 1.38 12.04; Ni60 -3.70 3.55 12.01; Ni63 0.03 1.36 11.92; Ni64 -1.20 3.58 12.02; Ni65 0.16 2.65 13.77; F66 -2.26 2.74 13.57", "the path's end": "Ni51 2.44 1.42 12.03; Ni52 1.27 3.56 11.92; Ni59 -2.47 1.40 11.98; Ni60 -3.68 3.53 11.98; Ni63 0.01 1.37 11.93; Ni64 -1.23 3.54 12.14; Ni65 0.57 2.50 13.80; F66 -1.01 3.41 14.15"}, "run_times": ["search for an adatom's site with the learned potential PET-MAD and D3(BJ), 2 runs (66 atoms): 238 to 559 s each on 16 vCPUs (AMD EPYC).", "r²SCAN+rVV10 relaxation, with the learned potential PET-MAD choosing the steps, 10 runs (64 to 66 atoms): 737 to 2,588 s each on 16 vCPUs (AMD EPYC 9755, Intel Xeon, Intel Xeon 6975P-C, Intel Xeon Platinum 8375C, Intel Xeon Platinum 8488C).", "r²SCAN+rVV10 single point, with a search for lower electronic states, 11 runs (64 to 66 atoms): 453 to 913 s each on 16 vCPUs (AMD EPYC, AMD EPYC 9755, Intel Xeon, Intel Xeon 6975P-C, Intel Xeon Platinum 8375C).", "r²SCAN+rVV10 relaxations of a molecule in the DFT code, from several shapes and spins (2 atoms): 612 s on 8 vCPUs (AMD EPYC).", "search for the step's paths with the learned potential PET-MAD and D3(BJ) (66 atoms): 1,946 s on 16 vCPUs (AMD EPYC).", "starts for a second search with the learned potential PET-MAD and D3(BJ) (66 atoms): 247 s on 8 vCPUs (AMD EPYC).", "searches for saddles and their ends with a learned potential, and not DFT, 6 runs (66 atoms): 14 to 36 s each on one shared H100.", "single points on a second search's paths with the learned potential PET-MAD and D3(BJ) (66 atoms): 42 s on 4 vCPUs (AMD EPYC).", "r²SCAN+rVV10 search for saddles and their ends in the DFT code, with the learned potential PET-MAD choosing the steps (66 atoms): 28,785 s on 16 vCPUs (Intel Xeon 6975P-C).", "r²SCAN+rVV10 relaxation of a molecule in the DFT code, with the learned potential PET-MAD choosing the steps, 2 runs (2 atoms): 154 to 173 s each on 8 vCPUs (AMD EPYC).", "r²SCAN+rVV10 single point of a molecule in the DFT code, with a search for lower electronic states, 2 runs (2 atoms): 96 to 145 s each on 8 vCPUs (AMD EPYC, AMD EPYC 9755).", "rev-vdW-DF2 single point of a molecule in the DFT code, with a search for lower electronic states (2 atoms): 45 s on 8 vCPUs (AMD EPYC).", "RPBE single point of a molecule in the DFT code, with a search for lower electronic states (2 atoms): 28 s on 8 vCPUs (AMD EPYC).", "rev-vdW-DF2 single point, with a search for lower electronic states, 2 runs (66 atoms): 217 to 279 s each on 16 vCPUs (AMD EPYC 9755, Intel Xeon 6975P-C).", "RPBE single point, with a search for lower electronic states, 2 runs (66 atoms): 239 to 412 s each on 16 vCPUs (AMD EPYC 9755, Intel Xeon Platinum 8375C).", "rev-vdW-DF2 single points on 3 structures in the DFT code, with a search for lower electronic states (66 atoms): 705 s on 16 vCPUs (Intel Xeon 6975P-C).", "RPBE single points on 3 structures in the DFT code, with a search for lower electronic states (66 atoms): 695 s on 16 vCPUs (Intel Xeon 6975P-C).", "r²SCAN+rVV10 force constants by finite differences in the DFT code, 4 runs (64 to 66 atoms): 2,585 to 5,756 s each on 16 vCPUs (AMD EPYC 9755, Intel Xeon Platinum 8375C).", "r²SCAN+rVV10 force constants by finite differences in the DFT code (2 atoms): 147 s on 8 vCPUs (AMD EPYC).", "relaxations with a learned potential, and not DFT (66 atoms): 1 s on one shared H100.", "r²SCAN+rVV10 rough relaxation of a proposed saddle across its mode in the DFT code, with the learned potential PET-MAD choosing the steps, 4 runs (66 atoms): 452 to 1,264 s each on 16 vCPUs (AMD EPYC, AMD EPYC 9755, Intel Xeon, Intel Xeon Platinum 8488C).", "r²SCAN+rVV10 rough relaxation of a proposed minimum in the DFT code, with the learned potential PET-MAD choosing the steps, 2 runs (66 atoms): 914 to 972 s each on 16 vCPUs (AMD EPYC 9755)."]}